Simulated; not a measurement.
{"formula": "VO(HPO4)·4H2O", "space_group": "P-1", "property": "magnetic ordering temperature, exchange couplings and magnons", "method": {"name": "r²SCAN+U+rVV10 (U = 1 eV on V) fit to collinear orders' energies, with a classical Monte Carlo", "program": "The DFT code and UppASD 6.0.2", "known_error": "On oxides and fluorides with a U it was mostly too low, and came within a quarter of the measured ordering temperature for 7 of 9 in our first test but only 1 of 11 in a second, where it gave 0.1 to 2 times the measured one, and it was far too high for a ferromagnetic iodide."}, "notes": ["These values belong to the calculated collinear order, which may well not be the real one, and another order would have others.", "The couplings are from the energies of collinear orders, with the relaxed crystal held. 25 runs were made, in cells of up to 160 atoms. The k-meshes have 8 to 18 points.", "The model leaves out anisotropy, which can hold a collinear order against a small gain.", "The Curie–Weiss temperature is much rougher than an ordering temperature, and can have the wrong sign where couplings compete.", "A coupling's neighbours are the number of such pairs that an atom of its first site has, on average.", "With the same couplings, quantum spins S would have mean-field and Curie–Weiss temperatures (S + 1)/S times as large as these classical ones.", "With a U the couplings and magnons may still be too strong. Classical spins order too low, which can hide that in the temperature.", "An element's sites are numbered as they come in the structure.", "The remaining notes are on the crystal's structure and ground state.", "r²SCAN+U+rVV10 can choose the wrong magnetic order, or give one to a crystal that really has none.", "A U can give moments to a compound with one d electron that really has none, as it does the metal SrVO₃, and VO₂, whose ions really pair."], "caution": "Some of these results are doubtful; see the notes after them.", "values": {"curie_temperature_K": null, "mean_field_temperature_K": null, "curie_weiss_temperature_K": 1.3, "model_keeps_the_order": false, "magnon_bandwidth_meV": null, "mean_spins_with_what_they_induce_μB": {"V1": 1.0, "V2": 1.0}, "chief_couplings": [{"pair": "V1–V2", "distance_Å": 4.54, "neighbours": 1, "J_meV": 0.39}, {"pair": "V1–V2", "distance_Å": 4.57, "neighbours": 1, "J_meV": 0.42}, {"pair": "V1–V2", "distance_Å": 5.55, "neighbours": 1, "J_meV": -0.01}, {"pair": "V1–V2", "distance_Å": 6.87, "neighbours": 1, "J_meV": 0.01}, {"pair": "V1–V2", "distance_Å": 7.66, "neighbours": 1, "J_meV": 0.0}, {"pair": "V1–V2", "distance_Å": 8.0, "neighbours": 1, "J_meV": 0.0}, {"pair": "V1–V1", "distance_Å": 5.77, "neighbours": 1, "J_meV": 0.01}, {"pair": "V1–V1", "distance_Å": 6.21, "neighbours": 1, "J_meV": 0.0}, {"pair": "V1–V1", "distance_Å": 6.36, "neighbours": 2, "J_meV": -0.28}, {"pair": "V2–V2", "distance_Å": 5.86, "neighbours": 1, "J_meV": 0.0}, {"pair": "V2–V2", "distance_Å": 6.36, "neighbours": 2, "J_meV": -0.21}, {"pair": "V2–V2", "distance_Å": 7.7, "neighbours": 1, "J_meV": 0.0}]}, "structure": {"cell": {"a": 6.357, "b": 8.758, "c": 13.158, "alpha": 91.15, "beta": 104.78, "gamma": 108.6}, "sites": [["V", "2i", 0.0627, 0.3788, 0.3085], ["V", "2i", 0.3439, 0.0053, 0.1979], ["H", "2i", 0.0193, 0.1374, 0.6257], ["H", "2i", 0.0234, 0.7383, 0.1019], ["H", "2i", 0.1186, 0.8809, 0.5506], ["H", "2i", 0.178, 0.489, 0.539], ["H", "2i", 0.1356, -0.0239, 0.9586], ["H", "2i", 0.2399, 0.2785, 0.0573], ["H", "2i", 0.1877, 0.6764, 0.2635], ["H", "2i", 0.2547, 0.4395, 1.0047], ["H", "2i", 0.2873, 0.8587, 0.4885], ["H", "2i", 0.2932, 0.363, 0.5146], ["H", "2i", 0.2623, 0.7205, 0.1029], ["H", "2i", 0.2508, 0.6598, 0.9377], ["H", "2i", 0.3259, 0.6818, 0.3847], ["H", "2i", 0.3164, 0.3588, 0.7543], ["H", "2i", 0.394, 0.0648, -0.007], ["H", "2i", 0.3485, 0.1094, 0.5048], ["H", "2i", 0.4393, 0.2527, 0.4393], ["H", "2i", 0.4947, 0.6653, 0.0123], ["P", "2i", 0.1311, 1.0007, 0.7558], ["P", "2i", 0.4499, 0.6166, 0.7328], ["O", "2i", -0.021, 0.3649, 0.1821], ["O", "2i", 0.0346, 0.8568, 0.6696], ["O", "2i", 0.0228, 0.0127, 0.1696], ["O", "2i", 0.1427, 0.157, 0.6951], ["O", "2i", 0.1712, 0.91, 0.4873], ["O", "2i", 0.1787, 0.4132, 0.4834], ["O", "2i", 0.2242, 0.322, 0.9892], ["O", "2i", 0.1806, 0.6262, 0.3295], ["O", "2i", 0.2201, 0.6087, 0.6559], ["O", "2i", 0.1836, 0.7611, 0.1493], ["O", "2i", 0.2706, -0.0003, 0.0203], ["O", "2i", 0.374, 0.0274, 0.8244], ["O", "2i", 0.331, 0.6439, 0.0087], ["O", "2i", 0.3866, 0.3803, 0.335], ["O", "2i", 0.4014, 0.0032, 0.3227], ["O", "2i", 0.4164, 0.4631, 0.7958], ["O", "2i", 0.4582, 0.2207, 0.5111], ["O", "2i", 0.4548, 0.2413, 0.181]], "relaxed_in": "r²SCAN+U+rVV10 (U = 1 eV on V)", "starting_structure": "a measured one from the Crystallography Open Database"}, "ground_state": {"method": "r²SCAN+U+rVV10", "program": "dft", "energy_above_hull_meV_per_atom": 3, "magnetic_order": "ferromagnetic", "kind_of_order_is_decided_in_this_method": false}, "notes_on_the_results": {"notes": ["They are fitted to E = −Σ J e·e over pairs of unit vectors, so a positive J favours parallel spins. There are 16 couplings, out to 8.3 Å, which take in those of longer bonds. Of the couplings, 4 are too small to tell from none, and taken as none. The fit misses the energies by 0.00 meV per spin, where those energies span 0.94 meV per spin. One of the orders lies 0.11 meV per spin below the calculated order.", "All of one atom's couplings add up to: V1 +0.26, V2 +0.39 meV.", "Cooled in UppASD, the model ends in a spiral or canted state, 0.18 meV per spin below this order. That gain is 52.9% of the cooled state's energy. In that state the V1–V1 pairs at 6.36 Å that are parallel in this order have a mean cosine of −0.71, and the V2–V2 pairs at 6.36 Å that are parallel in this order have a mean cosine of −0.71.", "In a classical Monte Carlo (UppASD) the cooled state orders at 0.54 K, against 2.6 K in mean field. Since that state isn't the collinear order that was calculated, neither of its temperatures is given as a value. In one direction its order has next to no stiffness, since its layers or chains are hardly coupled or since couplings cancel, and a lone layer or chain of such spins never quite orders. So the Monte Carlo's figure is only an estimate: the temperature at which the order spreads across the finite sample that was simulated, or across one of its layers. Whether and where the real crystal orders would depend on its anisotropy and on quantum fluctuations, which are left out.", "The remaining notes are on the crystal's structure and ground state.", "The magnetic order is undecided, since the lowest states are too close to rank with confidence."]}, "run_times": {"this_property": ["r²SCAN+U+rVV10 single point, 25 runs (spin-polarised): from 19 s (80 atoms, 18 k-points) to 60 s (160 atoms, 12 k-points) on 16 vCPUs (AMD EPYC), summing to 16 min.", "UppASD, classical Heisenberg Monte Carlo temperature scan with the model's ground state (4 spins and 20 couplings per cell, supercells of some thousands of spins): 43 s on 16 vCPUs (AMD EPYC).", "Together these used 4.4 vCPU-hours."]}}